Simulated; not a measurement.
{"formula": "Ag2CdSiSe4", "space_group": "I-42m", "property": "point defect", "of": {"defect": "In on Cd's site"}, "method": {"name": "r²SCAN+rVV10 supercell at one k-point, searched from several starting structures in PBEsol, corrected for its size, and set against HSE06's band edges", "program": "VASP 6.6.1, with our DFT code for the band edges and the permittivity, and pydefect 0.10.1 for the correction", "known_error": "Twenty donors' levels were 0.15 eV from measured ones on average, but the seven deeper than 0.1 eV were 0.4 off and the worst 1.4; formation energies were 0.5 eV off for Schottky and Frenkel pairs, nearly all in halides, and a like calculation of neutral oxygen vacancies was 0.8 eV off."}, "notes": ["Charges from +1 to −1 were calculated, in a supercell of 48 atoms whose images lie 11.0 Å apart. There, at one mean-value k-point, away from Γ, VASP relaxed eleven defect structures with PBEsol, and then, with r²SCAN+rVV10, the best at each charge that the defect held. A relaxation stops, often at its first step in the second functional, once it is predicted to gain under 4 meV more in the first or 8 meV in the second, and that gain is counted. One that runs out of steps may have up to 50 meV left. The size correction (after Kumagai and Oba) uses a static permittivity of 9.1 to 10.7 by axis.", "The remaining notes are on the crystal's structure and ground state.", "Another structure of this formula, one from our own calculations in space group I-4, lies 12 meV per atom below the crystal.", "r²SCAN+rVV10 puts Cu's and Ag's filled d levels too high, so such a compound's gap is typically 0.6 to 1.1 eV too narrow, and can close."], "caution": "Some of these results are doubtful; see the notes after them.", "structure": {"cell": {"a": 5.805, "c": 12.01}, "sites": [["Ag", "4d", 0, 0.5, 0.25], ["Cd", "2a", 0, 0, 0], ["Si", "2b", 0, 0, 0.5], ["Se", "8i", 0.2217, 0.2217, 0.3846]], "relaxed_in": "r²SCAN+rVV10", "starting_structure": "a calculated one, made by putting other elements into a structure from the Materials Project or the Crystallography Open Database and relaxing it with the learned potential PET-OMat"}, "values": {"host_band_gap_eV": 1.4, "stable_charges": [1, -1], "further_charges_may_be_stable": true, "transition_levels": [{"charges": "+1/-1", "above_valence_band_eV": 1.3, "below_conduction_band_eV": 0.1}], "formation_energy_with_fermi_level_at_valence_band_top_eV": {"+1": -0.31, "-1": 2.28}, "formation_energy_with_fermi_level_in_mid_gap_eV": 0.39, "growth_for_these_energies": {"favours_the_defect": "most", "chemical_potentials_from_elements_at_0_K_eV": {"In": -1.13, "Cd": -1.01}, "in_equilibrium_with": ["the phases into which the crystal would decompose, in its place", "elemental Ag", "solid Ag₈SiSe₆ from Alexandria", "solid Cd₄SiSe₆ from the Materials Project", "solid Ag₂In₂SiSe₆ from the Materials Project"]}}, "ground_state": {"method": "r²SCAN+rVV10", "program": "our DFT code", "energy_above_hull_meV_per_atom": 30, "magnetic_order": "none"}, "notes_on_the_results": {"notes": ["Aligned by the mean electrostatic potential, HSE06's valence-band top lies 0.38 eV below r²SCAN+rVV10's, and its conduction-band bottom 0.26 eV above r²SCAN+rVV10's, whose gap is 0.76 eV with the supercell's settings. Unless it is said below, a deep level stays put while those edges move, so its depth changes by that edge's shift.", "The level (+1/−1) takes more than one electron at once, but there the charge 0 lies 0.05 eV higher with its electron self-trapped (and its self-interaction taken out), so near that a negative U isn't shown.", "At a charge of +1, it has 4 Se at 2.63 Å, where Cd had 4 Se at 2.67 Å. At a charge of −1, it has 4 Se at 2.88 to 3.20 Å and 2 Ag at 3.14 to 3.27 Å, where Cd had 4 Se at 2.67 Å, and lies 0.9 Å off the site, and one Se atom has moved 1.2 Å away from the defect's site.", "These energies put the crystal 30 meV per atom above its competing phases of other formulas, which is within the functional's error, so it is taken as level with them, which narrows the chemical potentials' range or fixes them.", "These further numbers aren't settled. The distortion that traps the electron costs 0.55 eV, so that its light would peak at 0.80 eV.", "With the Fermi level at the valence-band top, the formation energy is 1.04 eV at a charge of 0. By these runs that charge is never stable.", "With the Fermi level less than 0.31 eV above the valence-band top its energy is below zero, so it would form until it had pushed the Fermi level back.", "The level (+1/−1) lies so near the conduction-band bottom that the charge −1 may not be stable. Only the nearest neighbours are listed, so longer bonds may be left out."]}, "run_times": {"this_property": ["Our DFT code, r²SCAN single point, 2 runs (8 atoms): 8 s (200 k-points) and 9 s (75 k-points) on 4 vCPUs.", "Our DFT code, r²SCAN single point with band energies, 3 runs (8 atoms): from 7 s (5×5×5 k-mesh, bands at 4 k-points) to 16 s (147 k-points, bands at 71 k-points) on 4 vCPUs, summing to 34 s.", "Our DFT code, HSE06 single point with band energies (8 atoms, 75 k-points, bands at 2 k-points): 79 s on 16 vCPUs (Intel Xeon).", "Our DFT code, r²SCAN DFPT Γ-point phonons, permittivity and Born charges with their ground state (8 atoms, 147 k-points, 8×8×8 k-mesh for the density and further k-points of its own for the field's response): 8.8 min on 4 vCPUs (Intel Xeon Platinum 8259CL).", "pydefect, finite-size charge corrections, 13 runs: 2 to 3 s each on 4 vCPUs (Intel Xeon), summing to 30 s.", "Its runs, timed or not, include those on the perfect crystal, and any on an element, but not those behind its hull of competing phases."]}}